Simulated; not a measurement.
{"formula": "Sr4SiP4", "space_group": "P4_2/nmc", "property": "refractive index and optical absorption", "method": {"name": "r²SCAN+rVV10 by independent particles, moved to HSE06's gap, without excitons, local fields, phonons or spin–orbit coupling", "program": "dft", "known_error": "In our tests on 54 crystals with direct gaps over 1.2 eV, it missed the refractive index measured below the gap by 3% on average, while Abbe numbers were about a quarter too high, and absorption near the edge was often only half the measured."}, "notes": ["The onsets share the error of HSE06's gap. In our tests on 150 semiconductors to which it gave 1 to 4 eV, HSE06 missed the measured gap by 0.3 eV on average, and was up to about 1 eV too narrow in ionic ones.", "Coordinates of k are in the reciprocal axes of the conventional cell."], "caution": "The crystal's structure or ground state is in some doubt; see the notes after the results.", "values": {"refractive_index_at_long_wavelengths": 2.77, "electronic_permittivity": 7.65, "refractive_index_at_589_nm": 3.39, "refractive_index_at_589_nm_by_polarisation": {"across c": 3.46, "along c": 3.25}, "birefringence_at_long_wavelengths": 0.062, "birefringence_at_589_nm": 0.206, "abbe_number": null, "onset_of_direct_absorption_at_1_per_μm_eV": 1.71, "onset_above_band_gap_eV": 0.49, "onset_of_direct_absorption_at_10_per_μm_eV": 2.17, "direct_absorption_at_589_nm_per_μm": 7.1, "efficiency_of_an_ideal_solar_cell_0.5_μm_thick_by_direct_absorption_percent": 20.1}, "structure": {"origin_choice": 2, "cell": {"a": 8.661, "c": 6.366}, "sites": [["Sr", "8g", 0.25, 0.0197, 0.5703], ["Si", "2a", 0.75, 0.25, 0.75], ["P", "8g", 0.25, 0.529, 0.0529]], "relaxed_in": "r²SCAN+rVV10", "starting_structure": "a calculated one from the Alexandria database"}, "ground_state": {"method": "r²SCAN+rVV10", "program": "dft", "energy_above_hull_meV_per_atom": 34, "magnetic_order": "none"}, "notes_on_the_results": {"notes": ["Every transition is moved up by 0.42 eV, which makes the least direct gap 1.23 eV, as in HSE06. That is also its band gap.", "The transition across r²SCAN+rVV10's least direct gap, at a point near k = (0, 0, 0.13), is forbidden or nearly so: its Kane energy 2|p|²/m is under 0.01 eV. The first transition at that point whose mean Kane energy is 1 eV or more lies 0.98 eV higher.", "Direct absorption that is under 1 per μm, but can still matter in a thick piece, begins at the least direct gap of 1.23 eV.", "Some polarisation reaches 1 per μm at 1.70 eV, and at 1.87 eV all of them do, a spread of 0.17 eV. By axis, it is first reached at 1.70 eV across c and 1.87 eV along c.", "Up to 8 eV, the mean ε₂, smoothed by 0.1 eV, has peaks of 7.8 at 3.7 eV and 9.7 at 5.9 eV.", "Light of 589 nm lies above the direct gap, so the index there is the real part of a complex one, which we haven't tested and which can change fast with the wavelength. The mean index doesn't rise from 656 nm to 486, where it is 3.24 and 3.16, so it has no Abbe number.", "Sunlight (AM1.5G) offers 38.8 mA/cm² above the band gap of 1.23 eV, of which a film 500 nm thick on a mirror, with no reflection at its front, absorbs 23.8. With only the radiative loss of a perfect absorber with that gap, a film's efficiency would be 20.1%.", "The remaining notes are on the crystal's structure and ground state.", "The crystal lies 34 meV per atom above another structure of this formula, one from the Materials Project in space group P-43n.", "At its size, the gap in r²SCAN+rVV10 is typically 20 to 40% too narrow, by our tests, and can be under half the real one."]}, "run_times": {"this_property": ["HSE06 single point with band energies (18 atoms, 54 k-points, bands at 6 k-points): 23 s on 32 vCPUs (AMD EPYC).", "r²SCAN+rVV10 single point with independent-particle optics (18 atoms, 72 k-points, 36-point k-mesh for the optics, 190 bands, k·p interpolation between the k-points): 84 s on 4 vCPUs (AMD EPYC).", "r²SCAN+rVV10 single point with independent-particle optics (18 atoms, 72 k-points, 1 k-point for the optics, 68 empty bands): 35 s on 4 vCPUs (AMD EPYC).", "Together these used 20 vCPU-minutes."]}}